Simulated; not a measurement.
{"formula": "TiPdBi", "space_group": "I4/mmm", "property": "relaxed structure and formation energy", "method": {"name": "r²SCAN", "program": "dft", "known_error": "On compounds other than oxides and halides in our tests, it missed measured formation enthalpies by 0.06 eV per atom and volumes by 1.6% on average. Its competing phases and elements may have used any of our builds. Put on one zero, their energies agreed within 0.13 meV per atom in nine of ten, but about one magnetic run in fifty ended in another state."}, "notes": ["A learned potential took the relaxation's first steps, and DFT finished it. No distortion of lower symmetry was looked for, except any that an order of spins or orbitals brings, so the crystal may be unstable against one.", "The values with spin–orbit coupling rest on a further run, with no atom moved and the spins started along c. All the others leave it out. In our tests on four compounds of Pb, formation energies lay 0.12 eV per atom below measured enthalpies on average without the coupling, and 0.03 below with it.", "The hull is built from a list of measured and predicted phases of these elements, in the same method. Most of those were relaxed by a learned potential and then loosely by DFT, which in a few left the potential's cell as it was.", "In our tests the cohesive energies of 22 transition metals missed by 0.4 eV per atom on average, and a compound carries its elements' errors in proportion.", "Without spin–orbit coupling, which lowers free atoms of Tl, Pb, Bi and Po, the cohesive energy is too high.", "The states at the Fermi level are averaged over about 0.1 eV.", "The formation energy is relative to ω-Ti (lower in r²SCAN than its usual form), fcc Pd (ferromagnetic in r²SCAN, unlike the real metal; the moments lower that metal by about 10 meV per Pd atom) and rhombohedral Bi.", "Our list of phases has no other structure of this formula, so none was compared.", "r²SCAN can give a metal moments that are too large, or that the real one lacks, and can choose the wrong order."], "structure": {"cell": {"a": 4.149, "c": 14.116}, "sites": [["Ti", "4c", 0, 0.5, 0], ["Pd", "4e", 0, 0, 0.1293], ["Bi", "4e", 0, 0, 0.3416]], "relaxed_in": "r²SCAN", "before_relaxation": {"source": "a calculated one from the Alexandria database", "space_group": "I4/mmm", "cell": {"a": 4.183, "c": 14.129}, "sites": [["Ti", "4c", 0, 0.5, 0], ["Pd", "4e", 0, 0, 0.127], ["Bi", "4e", 0, 0, 0.3397]]}}, "values": {"formation_energy_eV_per_atom": -0.402, "energy_above_hull_meV_per_atom": 5, "cohesive_energy_eV_per_atom": 4.09, "band_gap_eV": 0.0, "states_at_fermi_level_per_eV_per_atom": 0.61, "unenhanced_sommerfeld_coefficient_mJ_per_K2_per_mol_of_atoms": 1.44, "density_g_per_cm3": 9.93, "volume_Å3_per_atom": 20.25, "magnetic_order": "ferromagnetic", "kind_of_order_is_decided_in_this_method": true, "net_moment_μB_per_formula_unit": 1.12, "formation_energy_with_spin_orbit_eV_per_atom": -0.363, "band_gap_with_spin_orbit_eV": 0.0, "states_at_fermi_level_with_spin_orbit_per_eV_per_atom": 0.59, "dimensions_of_bonding": 3, "is_polar": false, "nearest_neighbours_Å": {"Ti–Pd": 2.76, "Pd–Bi": 2.96}, "neighbours": {"Ti": "4 Pd at 2.76 Å, 4 Ti at 2.93 Å and 4 Bi at 3.05 Å [cuboctahedron]", "Pd": "4 Ti at 2.76 Å and 5 Bi (4 at 2.96 and 1 at 3.00 Å)", "Bi": "5 Pd (4 at 2.96 and 1 at 3.00 Å) and 4 Ti at 3.05 Å"}, "shortest_distances_of_other_pairs_Å": {"Pd–Pd": 3.65, "Bi–Bi": 3.91}, "lowest_mixture_of_other_formulas": [{"formula": "TiBi2", "space_group": "I4/mcm", "share_of_atoms": 0.5, "formation_energy_eV_per_atom": -0.164, "structure_is_by_analogy": true}, {"formula": "TiPd2", "space_group": "Immm", "share_of_atoms": 0.5, "formation_energy_eV_per_atom": -0.649, "structure_is_from": "the Materials Project"}], "energy_above_that_mixture_meV_per_atom": 5}, "run_times": {"relaxation_and_ground_state": ["The learned potential PET-MAD, first guess at the structure, which DFT may not use (6 atoms): 13 s on 4 vCPUs (AMD EPYC).", "r²SCAN single point, 9 runs: from 7 s (6 atoms, 72 k-points, spin-polarised) to 32 s (6 atoms, 1,152 k-points, spin-polarised) on 4 vCPUs (AMD EPYC), summing to 2.5 min.", "r²SCAN single point, 8 runs (spin-polarised): from 13 s (12 atoms, 200 k-points, light settings) to 91 s (24 atoms, 288 k-points) on 16 vCPUs (AMD EPYC), summing to 5.2 min.", "r²SCAN relaxation, 5 runs (spin-polarised): from 10 s (6 atoms, 400 k-points, 7 steps) to 2.6 min (24 atoms, 288 k-points, 4 steps) on 16 vCPUs (AMD EPYC), summing to 7.5 min.", "r²SCAN single point (12 atoms, 196 k-points, spin-polarised, light settings): 93 s on 4 vCPUs (AMD EPYC).", "r²SCAN single point with band energies (6 atoms, 1,152 k-points, bands at 172 k-points, spin-polarised): 15 s on 16 vCPUs (AMD EPYC).", "r²SCAN single point with density of states (6 atoms, 147 k-points, 1,176-point k-mesh for the density of states, spin-polarised): 15 s on 4 vCPUs (AMD EPYC).", "r²SCAN+SOC single point with density of states (6 atoms, 147 k-points, 1,176-point k-mesh for the density of states): 16 s on 16 vCPUs (AMD EPYC).", "Together these used 3.8 vCPU-hours."]}}